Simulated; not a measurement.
{"formula": "MgCoSn4", "space_group": "P4/mmm", "property": "Bader charges", "method": {"name": "r²SCAN, with Bader's analysis of the density", "program": "our DFT code", "known_error": "In our tests on over 100 crystals, our DFT code's and VASP's mean charges of an element differed by 0.01 e in the median, and by about 0.3 e at most, in perchlorates, where our DFT code's match a calculation with all the electrons."}, "notes": ["A Bader charge is not an oxidation state: in a salt it's usually smaller, and in an alloy it also counts how the atoms share the space.", "Our own script averages the atoms' charges, and gives any maximum of the density on a bond between two like atoms of a non-metal or metalloid to those atoms.", "Electrons between the atoms, as in an electride, count as an atom's unless the density has a maximum there.", "The values leave out spin–orbit coupling.", "The remaining notes are on the crystal's structure and ground state.", "r²SCAN puts the magnetic metals Cr, Fe and Co too low in energy beside many of their compounds, so one that has been made can seem unstable, most of all where that element is among its competing phases. r²SCAN puts grey tin, the reference for Sn, about 0.1 eV per atom too far below white tin, the metal (against the real difference in Mehl et al., arXiv:2010.07168). So a metal's formation energy can be about 0.1 eV too high for each Sn atom, as our fit to measured intermetallics also finds, with a wide scatter. That changes its energy above the hull only where elemental Sn is a competing phase."], "caution": "The crystal's structure or ground state is in some doubt; see the notes after the results.", "values": {"mean_charges_e": {"Mg": 1.5, "Co": -0.45, "Sn": -0.26}, "mean_basin_volumes_Å3": {"Mg": 8.0, "Co": 14.9, "Sn": 30.0}}, "structure": {"cell": {"a": 4.398, "c": 7.382}, "sites": [["Mg", "1a", 0, 0, 0], ["Co", "1d", 0.5, 0.5, 0.5], ["Sn", "4i", 0, 0.5, 0.2928]], "relaxed_in": "r²SCAN", "starting_structure": "a calculated one from the Open Quantum Materials Database"}, "ground_state": {"method": "r²SCAN", "program": "our DFT code", "energy_above_hull_meV_per_atom": 121, "magnetic_order": "antiferromagnetic", "kind_of_order_is_decided_in_this_method": false}, "notes_on_the_results": {"notes": ["The remaining notes are on the crystal's structure and ground state.", "The magnetic order is undecided, since the lowest states are too close to rank with confidence. Only some starts reach its moments, and DFT often gives such a metal moments that the real one lacks, so this one's may not be real."]}, "run_times": {"this_property": ["Our DFT code, r²SCAN single point with Bader charges (12 atoms, 400 k-points, spin-polarised): 24 s on 16 vCPUs (Intel Xeon)."]}}